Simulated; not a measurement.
{"material": "amorphous SiO₂/largely crystalline HfO₂ with an oxide layer of 50% Eu and 50% Nb", "family": "dipole layers between amorphous silica and largely crystalline hafnia", "design": {"dopant": "Eu", "codopant": "Nb", "share": 50}, "added_cations_1e14_per_cm2": {"Eu": 3.63, "Nb": 3.63}, "method": "Learned potentials made this structure. NEP89 quenched the two films, and PET-MAD relaxed them, and then, with every mass set to 25 u, melted the middle of the stack at 5000 K, held it at 3200 K for 4.5 ps, cooled it to 1400 K in 9 ps and then to 100 K, and relaxed it. r²SCAN in VASP at 420 eV (PAW, Γ point, dipole correction) then relaxed it for up to 12 steps, towards 0.12 eV/Å. Atoms tagged 0 stayed where the potentials put them, and those tagged 2 moved as one body. A threshold shift is the vacuum step of a blank, which is the same stack with a layer of HfO₂, less this stack's. The learned potential is poor for open 4f shells, so it melted Y in place of Eu, and only the DFT relaxation tells the two apart. There Eu is trivalent, with its 4f electrons held in the core, so their levels are left out of the gap. Our DFT code has no PAW file of Eu, Gd or Yb with 4f in the core, so VASP calculated these cells. The undoped ones are our DFT code's.", "check_against_measurements": "This method missed its check: for six elements, differences between mean shifts were 0.32 V off, where 0.25 was allowed and predicting no change gives 0.44. That supports a large change's direction, and not its size. The other quantities are unchecked. No measured shift was compared for Eu. No measured shift was compared for Nb.", "limits": "There is no silicon channel, gate metal or fixed charge, and the layer was put at the interface by hand. The potentials have no explicit long-range electrostatics. PET-MAD's energies favour large dipoles more than r²SCAN's do, so it probably exaggerates differences between layers. The slab's free faces can set its gap. The melt's height is fixed by an assumed volume for each oxide, which the added thickness mostly repeats.", "note": "This is one small glass. Its step scatters from glass to glass by 0.6 to 1.2 V, depending on the layer, so only the mean of many is a prediction. A state's shares are of its weight inside VASP's PAW spheres, and another division would give other shares.", "zero_of_the_shifts": "The blank only adds HfO₂ to HfO₂, which should shift nothing, yet its vacuum step lies 0.26 ± 0.05 V from that of the stack with no layer, for an unknown cause. So the zero of these shifts is unsure by about that much, and those from the blank were mostly more negative than the measured ones. This layer's mean shift is negative from the blank and positive from the stack with no layer, so the calculation doesn't show which way it moves a threshold.", "threshold_shift_of_all_cells_V": {"mean": -0.213, "standard_error": 0.067, "cells": 127, "mean_from_the_stack_with_no_layer": 0.052}, "r2SCAN": {"vacuum_step_hafnia_less_silica_eV": -1.44, "slab_gap_eV": 3.452, "highest_filled_state_shares": {"O": 0.93, "Si": 0.01, "Hf": 0.0, "Eu": 0.06, "Nb": 0.0}, "lowest_empty_state_shares": {"O": 0.15, "Si": 0.0, "Hf": 0.03, "Eu": 0.02, "Nb": 0.8}, "threshold_shift_V": 0.644, "largest_force_left_eV_per_angstrom": 0.395, "dopants": {"Eu": {"effective_coordination_number": 4.59, "oxygen_bond_angstrom": 2.293, "share_of_its_oxygens_on_Si": 0.39, "share_of_its_oxygens_on_Hf": 0.39}, "Nb": {"effective_coordination_number": 4.77, "oxygen_bond_angstrom": 1.954, "share_of_its_oxygens_on_Si": 0.28, "share_of_its_oxygens_on_Hf": 0.39}}, "Si_O_Si_bridges": 43, "oxygens_on_one_Si": 10, "O_O_bonds": 0}, "structure_from_the_learned_potentials": {"cell_angstrom": [10.5, 10.5, 29.0], "elements": "O Si O O Si O O O Si O O O Si Si O O Si O O Si Si Si O O O O O O O Si Si O O Si O Si Si O Si O O O O O O O Si O O Si O Si O Si O Si O O O Si O O O Si O O Si Si O O O O O O Hf O O Hf O Hf O Hf O O Hf O O O O O O Hf O O Hf Hf O O Hf O Hf O O O O O O Hf Hf Hf O Hf O Hf Hf O Hf O O O O Hf O O O Hf Hf O O Hf O O O Hf O O Hf O O O Hf O O O O Eu Nb O O Eu O O Nb O O Eu Nb O O Eu Nb O O O O O O O", "tags": "111010011110011110000000011011011100110100001000111110100110100100001011222122221211212122112121111122112111112221121122112212211222121112221221111111111111111111111111", "positions_angstrom": [[2.221, 9.227, 14.527], [0.068, 3.153, 15.448], [5.921, 6.128, 8.94], [5.727, 4.44, 7.135], [2.795, 8.286, 10.734], [9.86, 3.636, 5.735], [4.069, 10.345, 7.473], [9.419, 8.872, 10.458], [1.616, 2.814, 13.094], [6.948, 3.908, 9.547], [8.452, 7.95, 12.924], [3.89, 1.062, 5.131], [5.192, 7.603, 5.919], [6.088, 1.086, 10.901], [0.819, 4.998, 9.854], [3.238, 5.721, 8.903], [1.666, 6.113, 9.053], [2.062, 2.992, 5.484], [9.553, 6.292, 5.893], [6.739, 4.906, 8.292], [4.602, 10.347, 5.928], [10.162, 10.208, 6.361], [0.714, 2.523, 7.671], [4.682, 3.587, 5.047], [3.867, 2.398, 7.39], [7.461, 1.596, 14.001], [3.199, 3.712, 18.057], [0.279, 1.008, 5.564], [8.983, 2.403, 8.893], [8.352, 8.487, 9.24], [3.622, 2.554, 5.77], [1.647, 7.505, 9.908], [2.106, 1.664, 12.06], [9.676, 8.008, 11.826], [6.201, 0.14, 6.096], [4.479, 6.776, 8.763], [1.684, 8.25, 13.356], [0.545, 1.252, 10.091], [4.22, 1.172, 8.415], [3.047, 1.423, 9.505], [7.399, 4.626, 5.159], [4.439, 8.884, 5.221], [8.222, 4.952, 7.606], [5.248, 6.187, 5.124], [5.556, 1.185, 9.333], [1.017, 6.368, 7.6], [5.783, 4.693, 5.542], [9.318, 7.638, 8.228], [10.069, 6.368, 11.748], [10.5, 4.863, 11.251], [2.458, 9.849, 10.767], [2.038, 0.911, 10.631], [0.442, 2.256, 14.108], [8.778, 4.847, 6.059], [7.281, 7.732, 10.152], [7.301, 9.563, 6.598], [8.658, 9.953, 5.82], [0.982, 4.116, 12.313], [2.873, 7.8, 12.3], [10.303, 7.266, 6.984], [6.085, 10.098, 11.485], [10.142, 0.188, 7.915], [4.367, 7.405, 7.289], [8.173, 3.029, 10.139], [7.586, 9.566, 8.201], [0.325, 8.695, 6.33], [10.347, 1.604, 8.682], [0.586, 2.57, 6.056], [9.165, 3.963, 11.036], [6.732, 8.081, 6.196], [0.458, 8.801, 12.445], [4.241, 7.851, 10.035], [8.728, 9.507, 21.939], [5.229, 6.784, 22.138], [1.73, 8.258, 23.524], [0.033, 5.441, 20.292], [3.471, 1.863, 23.948], [10.476, 0.422, 22.418], [5.222, 4.255, 21.941], [10.476, 5.671, 22.425], [8.809, 5.429, 18.34], [5.231, 8.258, 23.528], [5.313, 5.506, 18.327], [4.826, 0.499, 14.326], [6.977, 0.42, 22.425], [3.548, 5.534, 20.287], [6.975, 1.86, 23.953], [6.94, 0.067, 20.161], [10.479, 9.554, 23.891], [1.727, 6.784, 22.136], [7.205, 6.344, 16.124], [8.908, 4.151, 19.829], [1.726, 1.534, 22.132], [8.787, 0.051, 18.189], [8.723, 3.007, 23.529], [1.662, 9.485, 19.766], [3.46, 0.122, 20.31], [4.966, 0.058, 18.316], [6.907, 1.073, 18.367], [7.006, 5.115, 20.204], [1.723, 3.006, 23.525], [6.982, 9.554, 23.901], [4.009, 5.536, 16.032], [9.903, 2.022, 16.481], [3.478, 7.114, 23.948], [6.089, 6.048, 13.377], [0.286, 3.107, 19.414], [5.06, 4.19, 19.834], [10.279, 1.416, 18.488], [3.649, 6.736, 18.025], [10.475, 1.859, 23.949], [3.477, 5.671, 22.423], [8.728, 6.785, 22.137], [3.581, 1.634, 18.714], [1.918, 4.339, 19.74], [8.726, 1.537, 22.136], [10.41, 6.84, 18.602], [10.466, 8.173, 20.183], [3.481, 9.556, 23.899], [10.48, 7.112, 23.952], [9.559, 4.321, 15.039], [8.696, 9.22, 19.826], [5.234, 9.505, 21.943], [5.227, 1.533, 22.139], [5.576, 2.525, 18.84], [8.73, 8.258, 23.525], [6.976, 5.67, 22.426], [8.352, 2.46, 18.937], [6.9, 7.983, 20.078], [3.476, 0.42, 22.422], [6.966, 4.302, 23.902], [1.733, 9.505, 21.938], [1.716, 0.712, 18.456], [5.223, 3.008, 23.527], [10.476, 6.846, 16.514], [10.384, 0.233, 20.245], [5.139, 9.141, 19.787], [8.717, 4.257, 21.944], [6.98, 7.11, 23.953], [1.723, 4.255, 21.942], [7.041, 6.655, 18.479], [10.468, 4.302, 23.898], [3.472, 4.305, 23.899], [3.368, 2.903, 20.302], [0.956, 8.655, 18.003], [9.25, 6.358, 14.794], [3.396, 3.497, 15.961], [7.58, 1.766, 10.931], [1.781, 5.944, 18.404], [8.654, 0.472, 15.443], [1.445, 3.661, 16.135], [3.329, 8.174, 19.548], [5.612, 6.342, 15.095], [5.384, 8.138, 14.859], [5.449, 7.993, 17.972], [4.655, 9.798, 16.122], [5.679, 1.988, 13.827], [0.967, 7.119, 14.313], [5.274, 2.076, 11.952], [6.359, 8.054, 11.989], [1.132, 8.355, 16.047], [8.652, 7.929, 18.275], [2.875, 3.216, 14.042], [6.773, 0.404, 16.488], [10.238, 9.49, 15.626], [5.229, 3.385, 15.08], [3.652, 1.722, 16.585], [3.064, 8.15, 16.69]]}, "structure_after_r2SCAN": {"cell_angstrom": [10.5, 10.5, 29.0], "elements": "O Si O O Si O O O Si O O O Si Si O O Si O O Si Si Si O O O O O O O Si Si O O Si O Si Si O Si O O O O O O O Si O O Si O Si O Si O Si O O O Si O O O Si O O Si Si O O O O O O Hf O O Hf O Hf O Hf O O Hf O O O O O O Hf O O Hf Hf O O Hf O Hf O O O O O O Hf Hf Hf O Hf O Hf Hf O Hf O O O O Hf O O O Hf Hf O O Hf O O O Hf O O Hf O O O Hf O O O O Eu Nb O O Eu O O Nb O O Eu Nb O O Eu Nb O O O O O O O", "tags": "111010011110011110000000011011011100110100001000111110100110100100001011222122221211212122112121111122112111112221121122112212211222121112221221111111111111111111111111", "positions_angstrom": [[2.162, 9.429, 14.357], [-0.114, 3.402, 15.196], [5.928, 6.14, 8.934], [5.727, 4.44, 7.135], [2.813, 8.322, 10.697], [9.86, 3.636, 5.735], [4.069, 10.345, 7.473], [9.422, 8.991, 10.37], [1.586, 2.911, 12.981], [6.933, 3.908, 9.543], [8.45, 8.198, 12.831], [3.89, 1.062, 5.131], [5.192, 7.603, 5.919], [6.041, 1.194, 10.882], [0.766, 5.074, 9.83], [3.24, 5.722, 8.923], [1.671, 6.14, 9.044], [2.062, 2.992, 5.484], [9.553, 6.292, 5.893], [6.739, 4.906, 8.292], [4.602, 10.347, 5.928], [10.162, 10.208, 6.361], [0.714, 2.523, 7.671], [4.682, 3.587, 5.047], [3.867, 2.398, 7.39], [7.055, 2.142, 13.9], [2.884, 4.059, 17.881], [0.279, 1.008, 5.564], [8.982, 2.396, 8.92], [8.354, 8.509, 9.212], [3.622, 2.554, 5.77], [1.666, 7.553, 9.864], [2.085, 1.722, 12.013], [9.67, 8.137, 11.736], [6.201, 0.14, 6.096], [4.479, 6.776, 8.763], [1.678, 8.35, 13.258], [0.554, 1.244, 10.078], [4.22, 1.172, 8.415], [3.061, 1.462, 9.499], [7.399, 4.626, 5.159], [4.439, 8.884, 5.221], [8.222, 4.952, 7.606], [5.248, 6.187, 5.124], [5.581, 1.191, 9.29], [1.017, 6.368, 7.6], [5.783, 4.693, 5.542], [9.318, 7.638, 8.228], [9.976, 6.471, 11.695], [10.442, 4.964, 11.22], [2.514, 9.888, 10.737], [2.049, 0.935, 10.609], [0.37, 2.404, 13.969], [8.778, 4.847, 6.059], [7.303, 7.764, 10.154], [7.301, 9.563, 6.598], [8.658, 9.953, 5.82], [0.976, 4.237, 12.24], [2.886, 7.821, 12.26], [10.303, 7.266, 6.984], [6.0, 10.239, 11.542], [10.142, 0.188, 7.915], [4.367, 7.405, 7.289], [8.166, 3.052, 10.147], [7.586, 9.566, 8.201], [0.325, 8.695, 6.33], [10.347, 1.604, 8.682], [0.586, 2.57, 6.056], [9.14, 4.023, 11.018], [6.732, 8.081, 6.196], [0.507, 8.887, 12.27], [4.262, 7.868, 10.02], [8.445, 9.843, 21.68], [4.946, 7.121, 21.88], [1.446, 8.595, 23.266], [-0.259, 5.766, 20.066], [3.188, 2.199, 23.689], [10.192, 0.758, 22.159], [4.939, 4.591, 21.683], [10.192, 6.007, 22.166], [8.533, 5.751, 18.145], [4.948, 8.594, 23.27], [5.053, 5.797, 18.115], [4.595, 0.839, 14.152], [6.694, 0.757, 22.167], [3.268, 5.864, 20.031], [6.691, 2.196, 23.694], [6.662, 0.411, 19.919], [10.196, 9.89, 23.633], [1.444, 7.12, 21.878], [6.971, 6.598, 16.13], [8.635, 4.46, 19.589], [1.442, 1.871, 21.874], [8.522, 0.379, 17.972], [8.44, 3.343, 23.27], [1.387, 9.813, 19.528], [3.192, 0.468, 20.067], [4.702, 0.369, 18.072], [6.626, 1.383, 18.128], [6.727, 5.448, 19.983], [1.44, 3.342, 23.267], [6.699, 9.89, 23.643], [3.661, 5.918, 15.948], [9.726, 2.33, 16.278], [3.195, 7.45, 23.689], [6.491, 6.115, 13.403], [-0.002, 3.452, 19.15], [4.775, 4.493, 19.605], [10.003, 1.734, 18.279], [3.368, 7.03, 17.882], [10.192, 2.196, 23.69], [3.193, 6.007, 22.164], [8.444, 7.121, 21.879], [3.323, 1.945, 18.488], [1.616, 4.669, 19.52], [8.442, 1.874, 21.877], [10.113, 7.172, 18.388], [10.182, 8.508, 19.967], [3.198, 9.893, 23.641], [10.197, 7.448, 23.694], [9.33, 4.477, 14.704], [8.421, 9.555, 19.595], [4.951, 9.841, 21.684], [4.944, 1.87, 21.88], [5.304, 2.834, 18.633], [8.446, 8.594, 23.267], [6.693, 6.006, 22.168], [8.073, 2.779, 18.686], [6.617, 8.338, 19.885], [3.193, 0.757, 22.164], [6.683, 4.639, 23.644], [1.45, 9.842, 21.68], [1.448, 1.057, 18.222], [4.94, 3.345, 23.269], [10.124, 7.18, 16.313], [10.116, 0.574, 20.014], [4.852, 9.478, 19.554], [8.434, 4.593, 21.686], [6.697, 7.447, 23.695], [1.44, 4.592, 21.684], [6.761, 6.967, 18.331], [10.185, 4.639, 23.64], [3.188, 4.642, 23.641], [3.094, 3.232, 20.066], [0.641, 8.992, 17.811], [8.89, 6.55, 14.565], [3.165, 3.934, 15.839], [7.556, 1.816, 10.974], [1.475, 6.273, 18.198], [8.403, 0.827, 15.149], [1.224, 4.073, 15.807], [3.037, 8.524, 19.361], [5.501, 6.307, 14.979], [5.094, 8.113, 14.56], [5.16, 8.283, 17.809], [4.422, 9.904, 15.835], [5.261, 2.442, 13.651], [0.896, 7.284, 14.223], [5.137, 2.299, 11.733], [6.26, 8.133, 11.973], [0.879, 8.645, 15.85], [8.352, 8.244, 18.095], [2.892, 3.331, 13.858], [6.552, 0.63, 16.273], [10.072, 9.854, 15.323], [5.031, 4.092, 14.888], [3.539, 2.145, 16.402], [2.784, 8.456, 16.595]]}, "run_times": ["melt and quench of 2 cells with the learned potential PET-MAD, 64 runs (168 atoms): 2,501 to 6,194 s each on 4 vCPUs (AMD EPYC, Intel Xeon).", "r²SCAN relaxation in VASP, 128 runs (168 atoms): 1,434 to 18,487 s each on 16 vCPUs (AMD EPYC, Intel Xeon).", "HSE06 single point in VASP, 4 runs (168 atoms): 1,682 to 2,807 s each on 16 vCPUs (AMD EPYC, Intel Xeon)."]}